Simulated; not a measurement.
{"formula": "NbFe4Si2", "space_group": "P4_2/mnm", "property": "electric field gradients and quadrupole couplings", "method": {"name": "r²SCAN", "program": "dft", "known_error": "In our tests on 74 crystals, none a known magnet or with a U, 83 quadrupole couplings lay typically 10% from the measured ones, but small ones can be far off, and in four salts with nearly degenerate d orbitals Fe's Mössbauer splittings were mostly 1.6 to 3 times too large."}, "notes": ["The gradients are for atoms at rest. Vzz is the tensor's principal value of largest size. A coupling is the size of eQVzz/h, for the isotope's tabulated quadrupole moment Q (Stone, IAEA, INDC(NDS)-0833, 2021).", "The gradients are those of the magnetic state, whose order, uneven filling of the orbitals or slight distortion can give a site a gradient or an asymmetry that the structure's symmetry forbids. Where it makes a site's atoms differ, the largest is given. An NQR line leaves out the hyperfine field of that order, which would split it.", "The remaining notes are on the crystal's structure and ground state.", "r²SCAN puts the magnetic metals Cr, Fe and Co too low in energy beside many of their compounds, so one that has been made can seem unstable, most of all where that element is among its competing phases.", "r²SCAN can give a metal moments that are too large, or that the real one lacks, and can choose the wrong order."], "caution": "Some of these results are doubtful; see the notes after them.", "structure": {"cell": {"a": 6.819, "c": 3.829}, "sites": [["Nb", "2a", 0, 0, 0], ["Fe", "8i", 0.1457, 0.6016, 0], ["Si", "4f", 0.2889, 0.2889, 0]], "relaxed_in": "r²SCAN", "starting_structure": "a calculated one from the Alexandria database"}, "values": {"sites": {"Nb": {"Vzz_1e21_V_per_m2": 6.11, "asymmetry": 0.82, "Vzz_axis": "along c", "isotope": "93Nb", "quadrupole_coupling_size_MHz": 47.3, "highest_NQR_line_MHz": 7.43}, "Fe": {"Vzz_1e21_V_per_m2": 4.18, "asymmetry": 0.76}, "Si": {"Vzz_1e21_V_per_m2": 2.0, "asymmetry": 0.86}}}, "ground_state": {"method": "r²SCAN", "program": "dft", "energy_above_hull_meV_per_atom": 120, "magnetic_order": "ferromagnetic"}, "notes_on_the_results": {"notes": ["By Löwdin's projections, Nb's d orbitals hold 4.43 electrons, and dxy + dx²−y² − (dxz + dyz)/2 − dz² is +0.12, with z along the axis of Vzz. These counts move charge from anions to cations, so they compare only between sites with like neighbours, and to about 0.03 electron. A positive imbalance makes Vzz more positive, but uneven p orbitals, which aren't counted, often outweigh it.", "At Fe and Si, a coarser mesh of k-points may change the gradient by up to a quarter, or by 0.04 × 10²¹ V/m² where it is small.", "Where the asymmetry is near 1, Vzz's sign and axis say little."]}, "run_times": {"this_property": ["r²SCAN single point with electric field gradients, 2 runs (14 atoms, spin-polarised): 45 s (450 k-points) and 63 s (1,078 k-points) on 16 vCPUs (Intel Xeon).", "r²SCAN single point (14 atoms, 504 k-points, spin-polarised): 51 s on 16 vCPUs (Intel Xeon).", "Together these used 42 vCPU-minutes."]}}